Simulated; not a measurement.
{"formula": "ZrCoRhGa", "space_group": "F-43m", "property": "optical response and colour of a metal", "method": {"name": "r²SCAN", "program": "dft", "known_error": "In our tests on 21 metals, its reflectance near 633 nm missed the measured one by 4 percentage points in the median, but by 19 to 28 in copper, TiN and AuAl₂, and in an earlier test by 38 in VN."}, "notes": ["The spectrum is that of independent particles, without local fields or spin–orbit coupling. The free electrons' damping isn't calculated, but taken as 0.1 eV. The transitions between bands are smeared by 0.1 eV, and their lifetimes, which would smooth peaks and dips, are left out.", "A reflectance is a flat surface's at normal incidence, and the colour is that of its mirror reflection in daylight. They and ε are means over polarisations. The film is free-standing and has that mean ε, and the sunlight is AM1.5G. The sphere is far smaller than the wavelength, and a value for a range is a mean over photon energy. The dip is the lowest clear local minimum from 390 to 750 nm, and its place is only rough.", "These are the figures of the magnetic order that is given, and can change much with that order. The plasma energy and colour can be far off if the moments are false. Its magnetic order, with its orbitals, has less symmetry than the structure, and so adds to any difference between polarisations. Domains, or warmth, would average that part out.", "The lowest plasmon is taken as the first energy at which ε₁ rises through zero with an ε₂ under 2, or under 5 if that zero is sharp. The strongest peak of energy loss can lie far higher. Over 8 eV ε₁ often grazes zero, so the plasmon can be many eV wide, and another zero could have counted. Its energy hasn't been tested against measurement.", "The remaining notes are on the crystal's structure and ground state.", "r²SCAN puts the magnetic metals Cr, Fe and Co too low in energy beside many of their compounds, so one that has been made can seem unstable, most of all where that element is among its competing phases.", "r²SCAN can give a metal moments that are too large, or that the real one lacks, and can choose the wrong order."], "values": {"unscreened_plasma_energy_of_free_electrons_eV": 3.2, "lowest_plasmon_eV": 15.69, "interband_onset_eV": null, "reflectance_percent": {"450 nm": 48, "550 nm": 47, "633 nm": 44, "650 nm": 44}, "permittivity_at_633_nm": {"ε1": 13, "ε2": 15}, "dip_in_reflectance": {"wavelength_nm": 670, "reflectance_percent": 44}, "interband_ε2": {"0.5 eV": 40, "0.75 eV": 24, "1 eV": 18, "1.25 eV": 17, "1.5 eV": 16, "2 eV": 15, "3 eV": 17, "5 eV": 13}, "colour_CIELAB": {"L*": 74, "a*": -3, "b*": -1, "C*": 4}, "sunlight_absorbed_by_an_opaque_piece_percent": 52, "daylight_through_a_10_nm_film_percent": 23, "width_of_hyperbolic_range_eV": null, "absorption_of_a_small_sphere_in_water_um2_per_um3": {"400 to 700 nm": 9.5, "700 to 1350 nm": 5.3}, "mean_interband_ε2_from_800_to_2500_nm": 22}, "structure": {"cell": {"a": 6.198}, "sites": [["Zr", "4a", 0, 0, 0], ["Co", "4c", 0.25, 0.25, 0.25], ["Rh", "4d", 0.75, 0.75, 0.75], ["Ga", "4b", 0.5, 0.5, 0.5]], "relaxed_in": "r²SCAN", "starting_structure": "a calculated one from the Open Quantum Materials Database"}, "ground_state": {"method": "r²SCAN", "program": "dft", "energy_above_hull_meV_per_atom": 10, "magnetic_order": "antiferromagnetic"}, "notes_on_the_results": {"notes": ["The free electrons' plasma energy is 3.20 eV (3.3 along a, 3.3 along b and 3.0 along c). The mean ε₁ first rises through zero at 0.81 eV, but with an ε₂ of 23 that is too damped to count as a plasmon. The lowest zero that is sharp, or has little loss, is the plasmon at 15.69 eV.", "Up to 8 eV, the mean ε₂ of the transitions between bands has local peaks of 21 at 2.5 eV and 20 at 3.9 eV. It is already over 1 at 0.3 eV, the lowest energy that is looked at, so no onset is given. A clear window, in which it stays under 1 just above the plasmon, is looked for only where the plasmon lies under 5 eV.", "The absorption of a small sphere of it in water has no strong, clear peak between 0.5 and 5 eV, but rises to 42 μm² per μm³ by 5 eV. The sphere's plasmon needs ε₁ near −3.5 and a small ε₂.", "From 4.15 eV to 4.26 eV, ε₁ is negative for one polarisation and positive for another. But to count as hyperbolic it has to be larger in size than ε₂ in both, and no such range is 0.05 eV wide. Within that stretch it comes nearest at 4.20 eV, where ε is −0.53 + 18i along c and 0.53 + 18i along b.", "The order of its spins splits polarisations that the structure makes alike, so its contrast between polarisations and any hyperbolic range may owe something to that order, and aren't given as values."]}, "run_times": {"this_property": ["r²SCAN single point with independent-particle optics (8 atoms, 720 k-points, 180-point k-mesh for the optics, 127 bands, k·p interpolation between the k-points, spin-polarised): 2.4 min on 4 vCPUs (AMD EPYC)."]}}